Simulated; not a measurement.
{"formula": "Hf2Nb2C3", "space_group": "C2/m", "property": "surface energy and work function", "of": {"face": "(0 0 1)", "termination": "Nb, with C at 0.57 Å beneath it as cut"}, "method": {"name": "r²SCAN on a slab", "program": "dft", "known_error": "In our r²SCAN tests, work functions were 0.2 eV too low on average and up to 0.7 (37 faces of 16 crystals), and five elements' mean surface energies within 21% of measurement; compounds' are untested."}, "notes": ["The surface stress is rough: in our test on one face of a metal, it went from 0.8 to 1.9 N/m with the mesh and the thickness.", "The cut breaks 22.8 Hf–Nb (3.28 Å), 11.4 Nb–C (2.22 Å) and 11.4 Nb–Nb (3.03 Å) bonds per nm², for the two new faces together.", "The slab is bare and stoichiometric. A learned potential (PET-OMat) chose its cut and starting positions, from which r²SCAN relaxed it. A reconstruction may have been missed, and no other thickness was tried.", "The values leave out spin–orbit coupling."], "values": {"surface_energy_J_per_m2": 2.4, "work_function_eV": 3.58, "tensile_surface_stress_averaged_over_directions_N_per_m": 1.5, "outer_atoms_move_out_from_slab_middle_A": {"Nb": -0.14}}, "structure": {"cell": {"a": 10.813, "b": 3.239, "c": 5.512, "beta": 103.17}, "sites": [["Hf", "4i", 0.379, 0, 0.1329], ["Nb", "4i", 0.1386, 0, 0.3578], ["C", "2a", 0, 0, 0], ["C", "4i", 0.2502, 0, 0.749]], "relaxed_in": "r²SCAN", "starting_structure": "a calculated one from the Alexandria database", "slab": {"atoms": 21, "thickness_A": 16.1, "surface_cell": {"a": 3.24, "b": 5.64, "gamma": 73.3}}}, "ground_state": {"method": "r²SCAN", "program": "dft", "energy_above_hull_meV_per_atom": 20, "magnetic_order": "none"}, "run_times": {"this_property": ["The learned potential PET-OMat, first guess at the structure, which DFT may not use (7 atoms): 9 s on 4 vCPUs (AMD EPYC).", "The learned potential PET-OMat, screening and relaxations of candidate slabs, 4 runs (at most 112 atoms): from 32 s (1 face) to 97 s (15 faces) on 16 vCPUs, summing to 3.5 min.", "r²SCAN relaxation in a fixed cell, 4 runs (cell with vacuum): from 36 s (21 atoms, 84 k-points, 5 steps) to 88 s (42 atoms, 42 k-points, 5 steps) on 16 vCPUs (AMD EPYC), summing to 3.8 min.", "r²SCAN single point, 7 runs: from 25 s (7 atoms, 2,176 k-points) to 86 s (42 atoms, 90 k-points, cell with vacuum) on 16 vCPUs (AMD EPYC), summing to 5.7 min.", "r²SCAN single point (7 atoms, 2,210 k-points): 2.0 min on 4 vCPUs (Intel Xeon Platinum 8375C).", "Together these used 3.6 vCPU-hours.", "These runs were for 4 cuts of its faces together."]}}